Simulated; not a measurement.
{"formula": "Pb7Br2F12", "space_group": "P-6", "property": "electric field gradients and quadrupole couplings", "method": {"name": "r²SCAN", "program": "dft", "known_error": "In our tests on 74 crystals, 83 quadrupole couplings of various elements lay typically 10% from the measured ones, and within 25% four times in five, though small ones can be far off."}, "notes": ["The gradients are for atoms at rest. Vzz is the tensor's principal value of largest size. A coupling is the size of eQVzz/h, for the isotope's tabulated quadrupole moment Q (Stone, IAEA, INDC(NDS)-0833, 2021). A site's number counts its element's sites in the structure's order.", "Spin–orbit coupling is left out, which can move the gradients at and beside Pb. In our tests it moved some heavy elements' by next to nothing, and Bi's in Bi₂Se₃ by over half.", "We haven't compared a gradient at Pb1, Pb2 and Pb3 with measurement, so the known error doesn't cover it.", "The remaining notes are on the crystal's structure and ground state.", "Without spin–orbit coupling, the gap in r²SCAN of a halide of Tl or Pb is typically about 10% too narrow.", "With spin–orbit coupling a gap in r²SCAN is usually too narrow, so it needn't be nearer the real one than the gap without."], "caution": "Some of these results are doubtful; see the notes after them.", "structure": {"cell": {"a": 10.349, "c": 4.011}, "sites": [["Pb", "1a", 0, 0, 0], ["Pb", "3j", 0.4099, 0.0993, 0], ["Pb", "3k", 0.1062, 0.7133, 0.5], ["Br", "1c", "1/3", "2/3", 0], ["Br", "1f", "2/3", "1/3", 0.5], ["F", "3j", 0.1165, 0.276, 0], ["F", "3j", 0.4337, 0.3852, 0], ["F", "3k", 0.0402, 0.4247, 0.5], ["F", "3k", 0.2049, 0.1267, 0.5]], "relaxed_in": "r²SCAN", "starting_structure": "a measured one from the Crystallography Open Database"}, "values": {"sites": {"Pb1": {"Vzz_1e21_V_per_m2": 7.49, "asymmetry": 0.0}, "Pb2": {"Vzz_1e21_V_per_m2": 2.63, "asymmetry": 0.78}, "Pb3": {"Vzz_1e21_V_per_m2": 9.55, "asymmetry": 0.34}, "Br1": {"Vzz_1e21_V_per_m2": 1.14, "asymmetry": 0.0, "Vzz_axis": "along c", "isotope": "79Br", "quadrupole_coupling_size_MHz": 8.48, "highest_NQR_line_MHz": 4.24}, "Br2": {"Vzz_1e21_V_per_m2": 1.13, "asymmetry": 0.0, "Vzz_axis": "along c", "isotope": "79Br", "quadrupole_coupling_size_MHz": 8.45, "highest_NQR_line_MHz": 4.23}, "F1": {"Vzz_1e21_V_per_m2": 1.08, "asymmetry": 0.95}, "F2": {"Vzz_1e21_V_per_m2": 2.17, "asymmetry": 0.97}, "F3": {"Vzz_1e21_V_per_m2": 2.51, "asymmetry": 0.89}, "F4": {"Vzz_1e21_V_per_m2": 1.48, "asymmetry": 0.77}}}, "ground_state": {"method": "r²SCAN", "program": "dft", "energy_above_hull_meV_per_atom": 0, "magnetic_order": "none"}, "notes_on_the_results": {"notes": ["By Löwdin's projections, Br1's p orbital along the axis of Vzz holds 1.81 electrons, and the two across it 1.82 each on average; Br2's p orbital along the axis of Vzz holds 1.80 electrons, and the two across it 1.81 each on average. These counts move charge from anions to cations, so they compare only between sites with like neighbours, and to about 0.03 electron. In our tests an imbalance of under 0.2 electron followed the gradient poorly.", "Where the asymmetry is near 1, Vzz's sign and axis say little."]}, "run_times": {"this_property": ["r²SCAN single point with electric field gradients (21 atoms, 144 k-points): 28 s on 4 vCPUs (AMD EPYC).", "r²SCAN single point (21 atoms, 144 k-points): 42 s on 4 vCPUs (AMD EPYC).", "Together these used 4.7 vCPU-minutes."]}}